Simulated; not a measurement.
{"series": "the Al 2p line of Al that is bonded to three O and two Pt at an interface, from that of the amorphous Al₂O₃ there, by the stack", "what_changes": "the stack, and the atom's own place and strain", "about": "These values are gathered from the members' own records, and the series may have further members that aren't given here. A pair of members is compared in the methods that have both. The methods disagree on it if two put it in opposite orders, each by more than any stated margin, and it's otherwise too close to tell if one is within that margin. Signs are counted likewise. A percentage is null where the mean size is within the margin. Agreement between methods doesn't show that they're right.", "quantities": [{"quantity": "its shift, in eV", "methods_and_checks": ["XPS binding energies by ΔSCF in VASP 6.6.1, with plane waves to 420 eV and PAW potentials, in the meta-GGA r²SCAN, the meta-GGA LAK and the GGA PBEsol, each self-consistent. A binding energy is the total energy with one core electron taken from one atom, less the ground state's, with the atoms held. The valence electrons relax about the hole. The hole is spherical and has no spin, and the other core electrons are frozen, so there are no multiplets, spin–orbit splittings, satellites or widths. The structures were relaxed beforehand in our DFT code's r²SCAN. The runs have the one k-point (¼, ¼, 0), 0.2 eV of Gaussian smearing and no spin. The electron goes to the Fermi level, so the cell stays neutral. The hole's periodic images are removed by this study's own model of a Gaussian charge between grounded plates, with the oxide's calculated optical permittivity. The metal's electrons screen the hole, partly on its own atom, whose gain is counted in the bands within about 1 eV of the Fermi level. Holes are made only in the metal and within about 5.5 Å of it, since in so small a cell a further one and its images can pull the oxide's conduction band down to the Fermi level. Each binding energy is calculated as a difference from the same line in a gas, and put on an absolute scale by the measured Al 2p at 79.33 eV in Al(C₅H₇O₂)₃ (as given in Schaaf, Lawrence Berkeley Laboratory preprint LBL-4176, 1975, on an old scale that is probably about 0.2 eV low). A shift uses no measured value. Against measurements, this study's HSE06 values (r²SCAN's at metals) were off on average by 0.32 eV (28.4%) in 55 shifts of atoms at interfaces or defects (with the right sign in 50 of the 51 of 0.3 eV or more), 0.33 eV (12.1%) in 16 shifts between layers (with the right sign in 16 of the 16 of 0.3 eV or more) and 0.42 eV (42% of a typical shift of 1 eV) in 38 lines counted from another element's or from a metal's Fermi level. Our marks are 25% with nine right signs in ten for each of the first two groups, and 0.5 eV for the third. By those, the first misses. Without GeO₂'s values, whose miss led us to change Ge's PAW file, the first group was 0.29 eV (26.6%) off, and the first misses. 49 more measured values have no calculated one. A measured peak's assignment to a bonding is itself often inferred, and some were measured on another shell, as Ga's and Ge's 3d. As a test of the frozen core, HSE06's shifts between gas molecules were set against all-electron ΔSCF in PySCF: Al 2p was, on average over 2 shifts, 0.15 eV (12%) off. Each value is one atom's, in one small model, and atoms of one bonding differ by a few tenths of an eV in a glass. The core is frozen but for the hole."], "members": [{"member": "Al107 in a stack of amorphous Al₂O₃ between Pt(111) electrodes, 2.2 Å into the amorphous Al₂O₃ from the electrode's outer plane at interface 1", "note": "In r²SCAN this glass's bands lie about 0.5 eV lower in its middle than near its faces, which a charged defect feels. At a gate the oxide's mean line has the screening of up to three holes, which the metal screens unevenly, so it's uncertain by a few tenths of an eV.", "r²SCAN": -0.67, "LAK": -0.74, "PBEsol": -0.55}, {"member": "Al194 in a stack of amorphous Al₂O₃ between Pt(111) electrodes, 2.2 Å into the amorphous Al₂O₃ from the electrode's outer plane at interface 2", "note": "In r²SCAN this glass's bands lie about 0.5 eV lower in its middle than near its faces, which a charged defect feels. At a gate the oxide's mean line has the screening of up to three holes, which the metal screens unevenly, so it's uncertain by a few tenths of an eV.", "r²SCAN": -0.33, "LAK": -0.39, "PBEsol": -0.23}], "agreement": {"margin": 0.1, "all methods": {"on_each_member's_sign": {"agree": 2, "disagree": 0}, "on_each_pair's_order": {"agree": 1, "disagree": 0}}, "LAK against r²SCAN": {"on_each_member's_sign": {"agree": 2, "disagree": 0}, "on_each_pair's_order": {"agree": 1, "disagree": 0}, "mean_difference": -0.065, "mean_absolute_difference_as_percent_of_the_mean_size": 13.0, "mean_absolute_difference_in_changes_between_members_as_percent_of_their_mean_size": 2.9}, "PBEsol against r²SCAN": {"on_each_member's_sign": {"agree": 2, "disagree": 0}, "on_each_pair's_order": {"agree": 1, "disagree": 0}, "mean_difference": 0.11, "mean_absolute_difference_as_percent_of_the_mean_size": 22.0, "mean_absolute_difference_in_changes_between_members_as_percent_of_their_mean_size": 5.9}}}]}